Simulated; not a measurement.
{"formula": "RbPuSnI6", "space_group": "P312", "property": "effective masses", "method": {"name": "r²SCAN+rVV10 without spin–orbit coupling or phonons, as the bare bands' conductivity masses, averaged over each edge's carriers at 300 K", "program": "The DFT code and BoltzTraP2 26.3.1"}, "notes": ["A carrier's mass is the harmonic mean over directions.", "The distance to the next band is the least at one k-point, among the states within 0.1 eV of the edge.", "The masses are averaged over magnetic domains.", "A density-of-states mass is that of one band with both spins which would hold as many carriers.", "The moments are held in their order, which a real crystal may have lost at 300 K. Another order, even of nearly the same energy, can halve or double a heavy mass.", "Values are capped at 50 mₑ. A heavier mass is only rough, and the interpolation's noise can make it far too light.", "In reality an actinide's 5f bands are much changed by spin–orbit coupling and by correlation, which are left out, so the figures for any edge that is made of them are only a rough guide.", "Coordinates of k are in the reciprocal axes of the conventional cell.", "The remaining notes are on the crystal's structure and ground state.", "A partly filled 5f shell has several states in r²SCAN, and a calculation can end in one that is up to 0.1 eV per atom above the lowest, with another gap and another ranking of the magnetic orders.", "r²SCAN puts the filled 5f levels of plutonium too high and the empty ones too low, so the real gap may be much wider than r²SCAN's, as it was by 1.5 to 2 eV in our tests of three dioxides.", "With spin–orbit coupling a gap in r²SCAN+rVV10 is usually too narrow, so it needn't be nearer the real one than the gap without.", "r²SCAN+rVV10 can choose the wrong magnetic order, or give one to a crystal that really has none."], "caution": "Some of these results are doubtful; see the notes after them.", "values": {"electron_mass_mₑ": "over 50", "electron_masses_by_direction_mₑ": {"in the ab plane": "over 50", "along c": "over 50"}, "electron_density_of_states_mass_mₑ": 17, "effective_density_of_conduction_states_at_300_K_per_cm3": 1.7e+21, "conduction_bottom_at": "A", "distance_to_the_next_conduction_band_of_its_spin_eV": 0.0, "distance_to_the_conduction_bottom_of_the_other_spin_eV": 1.69, "hole_mass_mₑ": "over 50", "hole_masses_by_direction_mₑ": {"in the ab plane": "over 50", "along c": "over 50"}, "hole_density_of_states_mass_mₑ": 17, "effective_density_of_valence_states_at_300_K_per_cm3": 1.8e+21, "valence_top_at": "M", "distance_to_the_next_valence_band_of_its_spin_eV": 0.07, "distance_to_the_valence_top_of_the_other_spin_eV": 0.32}, "structure": {"cell": {"a": 8.08, "c": 7.541}, "sites": [["Rb", "1a", 0, 0, 0], ["Pu", "1d", "1/3", "2/3", 0.5], ["Sn", "1f", "2/3", "1/3", 0.5], ["I", "6l", 0.0058, 0.3753, 0.259]], "relaxed_in": "r²SCAN+rVV10", "starting_structure": "a calculated one from the Alexandria database"}, "ground_state": {"method": "r²SCAN+rVV10", "program": "dft", "energy_above_hull_meV_per_atom": 36, "magnetic_order": "ferromagnetic", "kind_of_order_is_decided_in_this_method": false}, "notes_on_the_results": {"notes": ["The conduction band comes within 0.02 eV of its bottom at a point near k = (0.57, −0.29, 0.19) too.", "Electrons, whose edge lies at A: 96 mₑ in the ab plane and 67 along c, with a harmonic mean of 84. Their band comes within 0.02 eV of that edge at a point near k = (0.57, −0.29, 0.19), where the gap counts as direct. Their density-of-states mass, that of one band with both spins which would hold as many carriers as all their valleys do, is 16.9 mₑ. At the edge's own wavevector, the next band of its spin lies 0.04 eV higher. Among the states within 0.1 eV of the edge, that vertical distance falls to zero. The other spin's edge lies about 1.69 eV higher.", "The valence band comes within 0.02 eV of its top at a point near k = (0.57, −0.29, 0.19) too.", "Holes, whose edge lies at M: 300 mₑ in the ab plane and 460 along c, with a harmonic mean of 340. Their band comes within 0.02 eV of that edge at a point near k = (0.57, −0.29, 0.19), where the gap counts as direct. Their density-of-states mass, that of one band with both spins which would hold as many carriers as all their valleys do, is 17.2 mₑ. At the edge's own wavevector, the next band of its spin lies 0.11 eV lower. Among the states within 0.1 eV of the edge, that vertical distance falls to about 0.07 eV. The other spin's edge lies about 0.32 eV lower.", "The gap of these bands, 1.05 eV, is well under HSE06's, 2.44, so their edges may be other states than the real ones, or have other shapes.", "The remaining notes are on the crystal's structure and ground state.", "The ground state's moments on plutonium are the spins alone, without the orbital moments that spin–orbit coupling brings. The real moments on plutonium, and their order, may be quite different, or they may vanish.", "The magnetic order is undecided, since the lowest states are too close to rank with confidence.", "A distortion to a lower symmetry strains the crystal by up to 0.5% and shifts atoms by up to 0.03 Å, which is averaged out in the structure that is given."], "on_the_method": {"known_error": "We have no test on magnets or on bands as narrow as its electrons' and holes', whose masses depend strongly on the functional, and whose real carriers often hop as small polarons."}}, "run_times": {"this_property": ["r²SCAN+rVV10 single point with band energies, 5 runs (9 atoms, 90 k-points, spin-polarised): from 95 s (bands at 1 k-point) to 9.0 min (bands at 320 k-points) on 16 vCPUs, summing to 25 min.", "BoltzTraP2, band interpolation and Boltzmann transport (9 atoms, 8 bands, 157 irreducible k-points): 3 s on 4 vCPUs (AMD EPYC).", "Together these used 6.7 vCPU-hours."]}}